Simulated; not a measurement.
{"formula": "NiTiSnSe3", "space_group": "P2_1/m", "property": "band gap", "method": {"name": "HSE06, without phonons or spin–orbit coupling, but for the values that name the coupling", "program": "dft", "known_error": "In our tests on eight compounds of Cr, Fe, Co or Ni without moments, HSE06's gap was always wider than the measured one, by 0.5 to 2.3 eV, about as much as it lay above plain r²SCAN's."}, "notes": ["HSE06's band edges were sought on its k-mesh, at points where the ground state's bands lie at or near their edges, and where its own levels pointed to a narrower gap. So a place that symmetry doesn't fix is usually taken from those bands, and is only rough.", "The change that spin–orbit coupling makes to the gap is from HSE06 made self-consistent with it.", "Coordinates of k are in the reciprocal axes of the conventional cell."], "caution": "Some of these results are doubtful; see the notes after them.", "structure": {"cell": {"a": 7.536, "b": 3.652, "c": 9.602, "beta": 108.52}, "sites": [["Ni", "2e", 0.0544, 0.25, 0.1168], ["Ti", "2e", 0.6804, 0.25, 0.6552], ["Sn", "2e", 0.1942, 0.25, 0.8285], ["Se", "2e", 0.0871, 0.25, 0.3681], ["Se", "2e", 0.5659, 0.25, 0.3661], ["Se", "2e", 0.7447, 0.25, 0.9269]], "relaxed_in": "r²SCAN+rVV10", "starting_structure": "a calculated one from the Alexandria database"}, "values": {"band_gap_eV": 0.22, "gap_type": "indirect", "valence_top_at": "Γ", "conduction_bottom_at": "near k = (0.07, 0, −0.27)", "least_direct_gap_eV": 0.26, "least_direct_gap_at": "near k = (0.09, 0, −0.24)", "band_gap_with_spin_orbit_eV": 0.21, "least_direct_gap_with_spin_orbit_eV": 0.25}, "ground_state": {"method": "r²SCAN+rVV10", "program": "dft", "energy_above_hull_meV_per_atom": 110, "band_gap_eV": 0.0, "band_gap_with_spin_orbit_eV": 0.0, "magnetic_order": "none"}, "notes_on_the_results": {"notes": ["At their nearest, the two edges' k-points lie 0.17 Å⁻¹ apart.", "In so narrow a gap the coupling may have inverted the bands, which this calculation doesn't check.", "The remaining notes are on the crystal's structure and ground state.", "The ground state's bands, in r²SCAN+rVV10, touch or overlap only slightly, and that functional can close a real gap."]}, "run_times": {"this_property": ["HSE06 single point with band energies, 12 runs (12 atoms): from 13 s (18 k-points, bands at 10 k-points) to 91 s (70 k-points, bands at 10 k-points) on 16 vCPUs, summing to 6.6 min.", "HSE06 single point, 3 runs (12 atoms): from 15 s (18 k-points) to 39 s (36 k-points) on 16 vCPUs, summing to 74 s.", "HSE06+SOC single point with band energies, 3 runs (12 atoms, 36 k-points): from 3.0 min (bands at 3 k-points) to 3.4 min (bands at 10 k-points) on 32 vCPUs (Intel Xeon), summing to 9.7 min.", "Together these used 7.3 vCPU-hours."]}}